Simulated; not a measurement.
{"formula": "SrV(PO4)2", "space_group": "C2/m", "property": "band gap and magnetic moments under pressure", "method": {"name": "r²SCAN+U (U = 1 eV on V), from cells of slightly less and more volume with the shape and atoms relaxed, at 0 K", "program": "dft", "known_error": "In our tests of r²SCAN on nine mostly stiff crystals without moments, the gap's dE/d ln V was on average 1.0 eV from the measured one and its dE/dP 7 meV per GPa, though a soft crystal's error per GPa can be many times that, and those tests say nothing of a magnet's slopes."}, "notes": ["The remaining notes are on the crystal's structure and ground state.", "r²SCAN+U can choose the wrong magnetic order, or give one to a crystal that really has none.", "A U can give moments to a compound with one d electron that really has none, as it does the metal SrVO₃, and VO₂, whose ions really pair."], "caution": "Some of these results are doubtful; see the notes after them.", "values": {"gap_slope_with_pressure_meV_per_GPa": null, "gap_slope_with_log_volume_eV": null, "least_direct_gap_slope_with_log_volume_eV": -0.37, "log_moment_slope_with_log_volume": 0.27, "hydrostatic_bulk_modulus_GPa": 67.8}, "structure": {"cell": {"a": 7.96, "b": 5.2, "c": 7.368, "beta": 94.61}, "sites": [["Sr", "2a", 0, 0, 0], ["V", "2c", 0, 0, 0.5], ["P", "4i", 0.3688, 0, 0.7158], ["O", "4i", 0.2277, 0, 0.5579], ["O", "4i", 0.3055, 0, 0.903], ["O", "8j", 0.0242, 0.2558, 0.3071]], "relaxed_in": "r²SCAN+U (U = 1 eV on V)", "starting_structure": "a calculated one from the Open Quantum Materials Database"}, "ground_state": {"method": "r²SCAN+U", "program": "dft", "energy_above_hull_meV_per_atom": 0, "band_gap_eV": 1.53, "magnetic_order": "antiferromagnetic"}, "notes_on_the_results": {"notes": ["With 2% less and more volume (steps of 0.02 in ln V), and the shape and atoms relaxed, in the same magnetic order, the pressure changes by +1.40 and −1.31 GPa, which is a bulk modulus of 67.8 GPa. Each 1% of volume changes a by 0.49%, b by 0.09% and c by 0.40%, and the angles too.", "The r²SCAN+U gap changes by 0 meV when squeezed and by −15 meV when stretched. Those make no single slope, as the bottom of the conduction bands moves to another k-point when squeezed. The squeezed side alone gives a dE/d ln V of 0.01 eV and the stretched side −0.75, and neither counts as a result.", "The least direct gap changes by +6 meV when squeezed and by −8 meV when stretched, so its dE/d ln V is −0.37 eV and its dE/dP is 5.4 meV per GPa.", "The integral of the spin density's size, which is 0.10 μB per atom, changes by −0.52% when squeezed and by +0.54% when stretched, so d ln m/d ln V is 0.27.", "A slope of under 1 eV in the volume is within the method's error, so even its sign is unsure."]}, "run_times": {"this_property": ["r²SCAN+U relaxation in a fixed cell, 9 runs (24 atoms, 128 k-points, spin-polarised): from 49 s (4 steps) to 2.3 min (7 steps) on 16 vCPUs (AMD EPYC), summing to 12 min.", "r²SCAN+U single point with band energies, 3 runs (24 atoms, 128 k-points, bands at 82 k-points, spin-polarised): 36 to 43 s each on 16 vCPUs (AMD EPYC), summing to 2.0 min.", "Together these used 3.6 vCPU-hours."]}}